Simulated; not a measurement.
{"formula": "NbSbO4", "space_group": "Pna2_1", "property": "Mössbauer parameters", "of": {"nucleus": "121Sb"}, "method": {"name": "r²SCAN", "program": "dft", "known_error": "In our tests its isomer shifts missed 16 measured ones by 0.5 mm/s on average, and its quadrupole couplings missed 83 measured ones of various elements, three of them Sb's, by 10% in the median."}, "notes": ["The parameters are for atoms at rest. The coupling is eQVzz, for a tabulated quadrupole moment Q of −543 mb (Stone, IAEA, INDC(NDS)-0833, 2021).", "The isomer shift is against InSb, from the density at the nucleus by a straight line that is fitted to measured shifts. In our tests that line put InSb itself at +0.47 mm/s, and not at zero. How well it ranks similar crystals hasn't been tested.", "Spin–orbit coupling is left out, which can move the gradients at and beside Sb. In our tests it moved some heavy elements' by next to nothing, and Bi's in Bi₂Se₃ by over half.", "The remaining notes are on the crystal's structure and ground state.", "The gap in r²SCAN is typically 20 to 30% too narrow, by our tests."], "structure": {"cell": {"a": 5.566, "b": 4.928, "c": 11.918}, "sites": [["Nb", "4a", 0.1063, 0.0142, 0], ["Sb", "4a", 0.0414, 0.4526, 0.2531], ["O", "4a", 0.0771, 0.702, 0.4358], ["O", "4a", 0.1391, 0.2183, 0.5369], ["O", "4a", 0.1467, 0.8344, 0.8356], ["O", "4a", 0.1723, 0.1667, 0.146]], "relaxed_in": "r²SCAN", "starting_structure": "a measured one from the Crystallography Open Database"}, "values": {"sites": {"Sb": {"isomer_shift_mm_per_s": -5.2, "quadrupole_coupling_mm_per_s": 15.0, "Vzz_1e21_V_per_m2": -34.2, "asymmetry": 0.24, "Vzz_axis": "at 45° to its shortest bond (to O)"}}}, "ground_state": {"method": "r²SCAN", "program": "dft", "energy_above_hull_meV_per_atom": 0, "magnetic_order": "none"}, "notes_on_the_results": {"notes": ["By Löwdin's projections, Sb's valence shell holds 1.73 s and 1.79 p electrons, of which the p orbital along the axis of Vzz holds 0.79 electrons, and the two across it 0.50 each on average. These counts move charge from anions to cations, so they compare only between sites with like neighbours, and to about 0.03 electron. They can explain a change of tens of percent in a gradient, but no smaller one. In a few test crystals an s electron was worth about −19 mm/s of shift, and a p electron +1."]}, "run_times": {"this_property": ["r²SCAN single point with electric field gradients (24 atoms, 120 k-points): 34 s on 4 vCPUs (AMD EPYC).", "r²SCAN single point (24 atoms, 120 k-points): 54 s on 4 vCPUs (AMD EPYC).", "Together these used 5.9 vCPU-minutes."]}}